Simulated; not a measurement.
{"defect": "interstitial H", "place": "4.3 Å into the In₀.₅Ga₀.₅As from interface 1, the upper cation-terminated (001) face of In₀.₅Ga₀.₅As under Al₂O₃", "stack": "Al₂O₃ on cation-terminated In₀.₅Ga₀.₅As(001)", "series": ["interstitial H in a stack of Al₂O₃ on cation-terminated In₀.₅Ga₀.₅As(001), by its depth at interface 1, the upper cation-terminated (001) face of In₀.₅Ga₀.₅As under Al₂O₃"], "model": "The clean cell has 262 atoms and is 11.8 × 11.7 Å in the plane. It repeats 19 Å of In₀.₅Ga₀.₅As and 13 Å of amorphous Al₂O₃, with no vacuum. The cell is a periodic stack of 19 Å of In₀.₅Ga₀.₅As(001), at its own r²SCAN lattice in the plane, and 13 Å of amorphous Al₂O₃, of about 3.2 g/cm³. The alloy is ordered, with In and Ga in alternate planes that are normal to the interface. The channel's two faces have 19 In–O, 14 Ga–O and 2 Ga–H bonds. The film has just enough oxygen to close every shell. The learned potentials NEP89 and PET-MAD melted the film and cooled it over about 140 ps, with restraints that kept the faces' chosen bonds, the layers and a small dipole, and kept it from crystallising. It was chosen from several such quenches for a clean gap and a weak field in the channel, in r²SCAN. r²SCAN made and undid 12 defects in it, to let it settle, and relaxed its atoms and its period. A real interface has many local structures, and this is only one model. The disorder of so small a cell leaves a built-in field of about 0.5 V/nm in the film, in HSE06, which shifts its levels with depth.", "method": "Plane-wave PAW DFT in our DFT code, with waves that fade out about a cutoff of 510 eV and end at 561, the one k-point (¼, ¼, ¼) and 0.01 eV of Gaussian smearing. The meta-GGA r²SCAN and the screened hybrid HSE06 each relaxed all the atoms, at a fixed lattice. The learned potential PET-MAD, which knows no charge, relaxed 74 starts near this site and proposed 32 forms. Rough neutral single points, and then the relaxed states' orbitals, suggested which charges could be stable with the Fermi level between about -0.2 and 1.2 eV on HSE06's scale below. No charge past ±4 was tried, nor past ±2 in a cell that differs from the clean one only by an O atom or an added H. r²SCAN relaxed the likeliest forms, and some that were built by rule, with the charge +1, 0 or −1. In each charge that it held, it also relaxed any new form among the lowest two that another learned potential found from those forms and 32 or more distortions. That search had two rounds, whose starts and forms are counted together, repeats included. The second had more and other distortions, and handed up to twice as many forms to r²SCAN. HSE06 relaxed the lowest of them and further starts, with the charge +1, 0 or −1. Each charge's lowest state was then solved again, in every functional, with a free spin and a search for lower electronic states. A charge counts only if it stays at the defect. Its periodic images are removed by this study's own solution of Komsa and Pasquarello's model, with a Gaussian charge and a fitted dipole between layers of calculated permittivity, lined up at the far atoms. As a check, HSE06 relaxed each state again in a cell of twice the area, without that search. A layer's band edges are calculated apart, in the same functional on a k-mesh, and lined up by the potential at its inner atoms. They are the bulk material's, and lack a thin layer's confinement, though a monolayer's are those of the lone sheet. A crystal's have r²SCAN's shift from spin–orbit coupling, which nothing else has, and a glass's lie in the tails of its bands. No energy has vibrations or temperature.", "known_errors": "Against 10 measured levels of dangling bonds at Si and SiC under SiO₂, HSE06 was 0.58 eV off on average (28% of the gap). That failed our check, as it did no better between like cases than predicting no change. On Si its +1/0 levels were on average 0.31 eV too low (28%), and its 0/−1 levels 0.13 eV too high (12%). On SiC those of a C adatom over a second-layer C, which may not be the measured centre, were 2.01 eV too high (62%). Against 46 measured levels of main-group defects in bulk crystals, placed in the middle of such stacks' channels, HSE06 gave a value for 43, and was 0.13 eV off on average (7% of the gap). That missed our marks, but beat predicting no change between like cases. Against 24 measured levels of transition metals placed likewise, HSE06 was 0.18 eV off on average (13% of the gap). That passed our check. Against 9 measured levels in insulators, which are less surely assigned, HSE06 gave a value for 7, and was 0.54 eV off on average (8% of the insulator's calculated gap), mostly too low. That missed our marks, but beat predicting no change between like cases. Against 36 measured valence offsets at insulators, HSE06 was 0.73 eV off on average (36% of their size), mostly too low. That missed our marks, but beat predicting no change between like cases. HSE06's isotropic hyperfine couplings were a median of 22% from 9 measured ones. That missed our marks, but beat predicting no change between like cases. This stack's HSE06 barrier for holes from In₀.₅Ga₀.₅As into amorphous Al₂O₃, as a mean over its interfaces, is 0.50 eV (19%) under one laboratory's measurement. This stack's HSE06 barrier for electrons from the valence edge of In₀.₅Ga₀.₅As into amorphous Al₂O₃, as a mean over its interfaces, is 0.08 eV (2%) under the median of 2 laboratories' measurements. A 4×4 k-mesh moved r²SCAN's formation energies of seven defects by up to 0.03 eV (about 1%) in a stack on Si that is 12 Å wide, and a Si vacancy's by 0.18 eV (about 5%) in one of 11 Å. The search for forms had one round unless the method says two, and it can miss a lower one, above all in a glass. After one round, a harder search put some charge over 0.1 eV lower in r²SCAN in 18 of 70 random defects, by 0.55 eV on average (19% of those formation energies) and up to 1.3. After two, a third round did so in 8 of 50 others, by 0.47 eV on average (23% of those formation energies) and up to 1.0. A state with fewer than two unpaired electrons had our DFT code's light search for lower electronic states, and its standard one lowered none of 180 such states. In 139 defects, VASP's r²SCAN levels on the same structures differed by 0.02 eV on average (0.8% of the first layer's HSE06 gap).", "notes": ["In charge +1 it lies 5.4 Å into the In₀.₅Ga₀.₅As from interface 1, the upper cation-terminated (001) face of In₀.₅Ga₀.₅As under Al₂O₃.", "At a level outside the gap of In₀.₅Ga₀.₅As, one of the two charges would in time give its carrier to those bands. It stays at the defect here, since this thin cell's gap is wider or its own atoms hold it."], "conventions": "Edges, levels and orbitals count from each functional's own valence edge of In₀.₅Ga₀.₅As, where that layer comes nearest to the defect. A formation energy has the Fermi level there, and exchanges atoms with H₂ molecules. Atoms keep their numbers in the clean stack. The near atoms' places count from the defect's centre, with z across the layers. Each is at its periodic image nearest that, so a bond may cross the cell's edge. An IAO charge is an atom's charge in our DFT code's intrinsic atomic orbitals. A distortion includes any shift of whole layers against each other, which so small a cell can exaggerate.", "band_edges_eV": {"HSE06": {"In₀.₅Ga₀.₅As": {"valence": 0.0, "conduction": 0.52}, "amorphous Al₂O₃": {"valence": -2.39, "conduction": 3.05}}, "HISS": {"In₀.₅Ga₀.₅As": {"valence": 0.0, "conduction": 0.84}, "amorphous Al₂O₃": {"valence": -2.9, "conduction": 3.61}}, "TASK": {"In₀.₅Ga₀.₅As": {"valence": 0.0, "conduction": 0.83}, "amorphous Al₂O₃": {"valence": -1.93, "conduction": 4.19}}, "r²SCAN": {"In₀.₅Ga₀.₅As": {"valence": 0.0, "conduction": 0.19}, "amorphous Al₂O₃": {"valence": -1.76, "conduction": 2.61}}, "G₀W₀ from HSE06, in the bulk crystal, on HSE06's scale, with no like correction to the defect's levels": {"known_error": "G₀W₀'s edges aren't shown to be better than the hybrids'. It has no vertex terms or vibrations, its gap of Si is 1.41 eV, or 26% over the 1.12 measured at room temperature, and a start from r²SCAN made seven crystals' gaps 6 to 15% narrower.", "In₀.₅Ga₀.₅As": {"valence": -0.53, "conduction": 0.14}}}, "lowest held charges as the Fermi level rises through the gap of In₀.₅Ga₀.₅As": {"HSE06": ["+1"], "HISS": ["+1"], "TASK": ["+1", "−1"], "r²SCAN": ["+1"]}, "charge_transition_levels": [{"charges": "+1/0", "against In₀.₅Ga₀.₅As": {"over the conduction edge": ["HSE06", "HISS", "TASK", "r²SCAN"]}, "in_HSE06": {"both_charges_can_be_the_lowest": false, "mass_weighted_distortion_angstrom_root_u": 9.8, "note": "The two charges differ in their bonds, so the distortion and any relaxation energy include that rebonding, which may have a barrier.", "from the edges of In₀.₅Ga₀.₅As, eV": {"under_conduction": -0.57}, "from the edges of amorphous Al₂O₃, eV": {"over_valence": 3.48, "under_conduction": 1.96}, "at the fixed atoms of charge 0": {"vertical_level_eV": 0.6, "relaxation_energy_eV": 0.49}, "eV in a cell of twice the area": 1.19}}, {"charges": "+1/−1", "eV": {"HISS": 0.92, "TASK": 0.61, "r²SCAN": 0.5}, "against In₀.₅Ga₀.₅As": {"over the conduction edge": ["HSE06", "HISS", "r²SCAN"], "in the gap": ["TASK"]}, "in_HSE06": {"both_charges_can_be_the_lowest": true, "mass_weighted_distortion_angstrom_root_u": 12.2, "note": "The two charges differ in their bonds, so the distortion and any relaxation energy include that rebonding, which may have a barrier.", "from the edges of In₀.₅Ga₀.₅As, eV": {"under_conduction": -0.21}, "from the edges of amorphous Al₂O₃, eV": {"over_valence": 3.11, "under_conduction": 2.32}, "eV in a cell of twice the area": 0.75}}, {"charges": "0/−1", "eV": {"HSE06": 0.36, "HISS": 0.58, "TASK": 0.17, "r²SCAN": 0.2}, "against In₀.₅Ga₀.₅As": {"in the gap": ["HSE06", "HISS", "TASK"], "over the conduction edge": ["r²SCAN"]}, "in_HSE06": {"both_charges_can_be_the_lowest": false, "mass_weighted_distortion_angstrom_root_u": 11.4, "note": "The two charges differ in their bonds, so the distortion and any relaxation energy include that rebonding, which may have a barrier.", "from the edges of In₀.₅Ga₀.₅As, eV": {"over_valence": 0.36, "under_conduction": 0.16}, "from the edges of amorphous Al₂O₃, eV": {"over_valence": 2.75, "under_conduction": 2.69}, "eV in a cell of twice the area": 0.31}}], "charge_states": [{"charge": "+1", "formation_energy_eV": {"HSE06": 0.64, "HISS": 0.46, "r²SCAN": 0.82}, "in_HSE06": {"net_spin_moment_mu_B": 0, "atoms": [{"atom": "H263", "bonds_angstrom": {"As75": 1.537}, "iao_charge": -0.03}, {"atom": "Ga68", "bonds_angstrom": {"As59": 2.408, "As60": 2.411, "As76": 2.412}, "bond_angles_degrees": [114.6, 118.6, 121.7], "iao_charge": 0.22, "iao_charge_in_the_clean_stack": 0.1}, {"atom": "As75", "bonds_angstrom": {"H263": 1.537, "Ga84": 2.481, "In67": 2.637, "In83": 2.655}, "bond_angles_degrees": [101.4, 103.4, 106.0, 110.1, 114.8, 119.1], "iao_charge": -0.02, "iao_charge_in_the_clean_stack": -0.18}], "new_bonds_angstrom": {"As75–H263": 1.54}, "broken_bonds_angstrom": {"Ga68–As75": 3.54}, "largest_move_of_a_host_atom_angstrom": {"within 5 Å": 0.61, "beyond": 0.12}, "included_correction_for_periodic_images_eV": 0.05, "near_atoms_angstrom": {"As75": [-0.88, 0.43, -0.32], "Ga84": [0.78, -0.95, 0.9], "H263": [-0.01, 1.42, -1.11], "As92": [2.19, 0.59, 2.24], "As74": [2.11, -2.32, -0.66], "In67": [-2.29, -0.89, -2.13], "In83": [-2.46, 2.07, 1.05], "As89": [-0.56, -2.32, 2.4], "Ga68": [1.01, 2.4, -2.57], "Ga100": [0.58, 2.07, 3.27], "O105": [-0.79, 1.03, 4.0], "As76": [2.12, 3.57, -0.78], "As60": [2.17, 0.58, -3.65], "As57": [-0.64, -2.26, -3.61], "As91": [-0.71, 3.73, 2.07], "In87": [3.69, 2.15, 0.75], "In71": [3.76, -0.83, -2.06], "As59": [-0.68, 3.67, -3.71]}}, "change of HSE06's formation energy in a cell of twice the area, eV": -0.02, "higher_forms_without_the_electronic_search": {"HSE06": [{"eV_higher": 0.04, "net_spin_moment_mu_B": 0, "new_bonds_angstrom": {"As75–H263": 1.53}, "broken_bonds_angstrom": {"As75–Ga84": 3.52}}], "r²SCAN": [{"eV_higher": 0.04, "net_spin_moment_mu_B": 0, "new_bonds_angstrom": {"As75–H263": 1.54}, "broken_bonds_angstrom": {"As75–Ga84": 3.49}}, {"eV_higher": 0.1, "net_spin_moment_mu_B": 0, "new_bonds_angstrom": {"As74–H263": 1.54, "Ga84–H263": 1.94}, "broken_bonds_angstrom": {"As74–Ga84": 3.45}}, {"eV_higher": 0.14, "net_spin_moment_mu_B": 0, "new_bonds_angstrom": {"In71–H263": 2.04, "As74–H263": 1.53}, "broken_bonds_angstrom": {"In71–As74": 3.53}}]}}, {"charge": "0", "formation_energy_eV": {"HSE06": 1.73, "HISS": 1.73, "r²SCAN": 1.63}, "in_HSE06": {"net_spin_moment_mu_B": 1, "atoms": [{"atom": "H263", "bonds_angstrom": {"Ga84": 1.698, "As75": 1.728}, "bond_angles_degrees": [177.7], "iao_charge": -0.07}, {"atom": "As75", "bonds_angstrom": {"H263": 1.728, "Ga68": 2.452, "In67": 2.594, "In83": 2.615}, "bond_angles_degrees": [96.9, 99.7, 101.7, 110.6, 115.5, 125.7], "iao_charge": -0.11, "iao_charge_in_the_clean_stack": -0.18}, {"atom": "Ga84", "bonds_angstrom": {"H263": 1.698, "As89": 2.431, "As74": 2.445, "As92": 2.482}, "bond_angles_degrees": [101.0, 103.5, 110.4, 110.8, 114.0, 116.0], "iao_charge": 0.09, "iao_charge_in_the_clean_stack": 0.11}], "new_bonds_angstrom": {"As75–H263": 1.73, "Ga84–H263": 1.7}, "broken_bonds_angstrom": {"As75–Ga84": 3.43}, "largest_move_of_a_host_atom_angstrom": {"beyond": 0.16}, "hirshfeld_spins": {"As75": 0.34, "Ga84": 0.19, "H263": 0.05}, "hyperfine_couplings_MHz": [{"atom": "Ga84", "isotope": "Ga-69", "isotropic": 1263.0, "principal_values": [1201.6, 1201.7, 1385.8]}, {"atom": "As75", "isotope": "As-75", "isotropic": 407.0, "principal_values": [284.0, 286.9, 650.2]}, {"atom": "As74", "isotope": "As-75", "isotropic": 99.3, "principal_values": [89.1, 92.3, 116.3]}, {"atom": "As92", "isotope": "As-75", "isotropic": 81.2, "principal_values": [71.2, 73.6, 98.8]}], "localised_orbitals": [{"eV": 0.7, "spin": "up", "filling": 1.0, "share_on_the_near_atoms": 0.72, "largest_shares": {"As75": 0.27, "H263": 0.15, "Ga84": 0.12, "As74": 0.04}}], "included_correction_for_periodic_images_eV": 0.0, "near_atoms_angstrom": {"H263": [0.0, 0.0, 0.0], "Ga84": [0.92, -1.05, 0.97], "As75": [-0.99, -0.96], "As92": [2.26, 0.56, 2.29], "Ga68": [0.68, 2.2, -2.33], "As74": [2.16, -2.39, -0.67], "In67": [-2.32, -0.83, -2.17], "In83": [-2.44, 2.13, 0.92], "As89": [-0.53, -2.36, 2.41], "Ga100": [0.61, 2.04, 3.27], "As76": [2.08, 3.52, -0.8], "As60": [2.09, 0.61, -3.59], "O105": [-0.77, 1.0, 4.01], "As57": [-0.65, -2.27, -3.59], "As91": [3.71, 2.08], "In87": [3.67, 2.14, 0.74], "In71": [3.72, -0.82, -2.08]}}, "change of HSE06's formation energy in a cell of twice the area, eV": 0.08, "higher_forms_without_the_electronic_search": {"HSE06": [{"eV_higher": 0.06, "net_spin_moment_mu_B": 1, "new_bonds_angstrom": {"Ga68–H263": 1.7, "As75–H263": 1.74}, "broken_bonds_angstrom": {"Ga68–As75": 3.43}}], "r²SCAN": [{"eV_higher": 0.04, "net_spin_moment_mu_B": 1, "new_bonds_angstrom": {"As74–H263": 1.69, "Ga84–H263": 1.71}, "broken_bonds_angstrom": {"As74–Ga84": 3.4}}, {"eV_higher": 0.26, "net_spin_moment_mu_B": 1, "new_bonds_angstrom": {"As57–H263": 1.58}}, {"eV_higher": 0.39, "net_spin_moment_mu_B": 1, "new_bonds_angstrom": {"In71–H263": 2.08, "In87–H263": 2.14}}, {"eV_higher": 0.43, "net_spin_moment_mu_B": 1, "new_bonds_angstrom": {"In67–H263": 2.07}}]}}, {"charge": "−1", "formation_energy_eV": {"HSE06": 2.09, "HISS": 2.3, "r²SCAN": 1.83}, "in_HSE06": {"net_spin_moment_mu_B": 0, "atoms": [{"atom": "H263", "bonds_angstrom": {"Ga84": 1.631}, "iao_charge": -0.18}, {"atom": "Ga84", "bonds_angstrom": {"H263": 1.631, "As74": 2.44, "As89": 2.452, "As75": 2.476}, "bond_angles_degrees": [91.9, 91.9, 93.9, 116.4, 120.6, 122.4], "iao_charge": 0.1, "iao_charge_in_the_clean_stack": 0.11}, {"atom": "As92", "bonds_angstrom": {"Ga100": 2.401, "In103": 2.594, "In87": 2.602}, "bond_angles_degrees": [93.5, 99.4, 113.1], "iao_charge": -0.25, "iao_charge_in_the_clean_stack": -0.18}], "new_bonds_angstrom": {"Ga84–H263": 1.63}, "broken_bonds_angstrom": {"Ga84–As92": 3.17}, "largest_move_of_a_host_atom_angstrom": {"within 5 Å": 0.88, "beyond": 0.14}, "included_correction_for_periodic_images_eV": 0.05, "near_atoms_angstrom": {"As75": [0.76, -0.66], "Ga84": [0.22, -1.35, 0.27], "H263": [-0.8, -2.25, -0.64], "As92": [2.06, 0.43, 2.13], "Ga68": [0.7, 2.09, -2.2], "In67": [-2.23, -0.83, -2.06], "In83": [-2.35, 2.05, 0.93], "As74": [2.18, -2.4, -0.74], "As89": [-0.56, -2.3, 2.39], "Ga100": [0.65, 2.02, 3.26], "As76": [2.1, 3.51, -0.78], "As60": [2.1, 0.59, -3.59], "O105": [-0.78, 1.03, 4.02], "In87": [3.59, 2.08, 0.83], "As57": [-0.66, -2.28, -3.6], "As91": [-0.68, 3.71, 2.1], "In71": [3.74, -0.82, -2.08], "In103": [4.0, -0.45, 3.61]}}, "change of HSE06's formation energy in a cell of twice the area, eV": 0.02, "higher_forms_without_the_electronic_search": {"r²SCAN": [{"eV_higher": 0.13, "net_spin_moment_mu_B": 0, "new_bonds_angstrom": {"Ga66–H263": 1.63}, "broken_bonds_angstrom": {"As58–Ga66": 3.18}}, {"eV_higher": 0.17, "net_spin_moment_mu_B": 0, "new_bonds_angstrom": {"Ga68–H263": 1.64}, "broken_bonds_angstrom": {"As59–Ga68": 3.13}}, {"eV_higher": 0.28, "net_spin_moment_mu_B": 0, "new_bonds_angstrom": {"In71–H263": 2.0, "In87–H263": 2.03}}, {"eV_higher": 0.33, "net_spin_moment_mu_B": 0, "new_bonds_angstrom": {"In67–H263": 1.98, "In81–H263": 2.11}}, {"eV_higher": 0.82, "net_spin_moment_mu_B": 0, "new_bonds_angstrom": {"Ga84–H263": 1.54}, "broken_bonds_angstrom": {"As75–Ga84": 4.06}}, {"eV_higher": 0.85, "net_spin_moment_mu_B": 0, "new_bonds_angstrom": {"Ga84–H263": 1.54}, "broken_bonds_angstrom": {"As74–Ga84": 4.03}}, {"eV_higher": 0.93, "net_spin_moment_mu_B": 0, "new_bonds_angstrom": {"As57–H263": 1.6}}]}}], "agreement_of_the_functionals": {"formation_energies_of_one_sign": "3 of 3"}, "run_times": ["r²SCAN relaxation in our DFT code, 27 runs (262 to 263 atoms): 152 to 1,241 s each on 16 vCPUs (AMD EPYC, AMD EPYC 9755, Intel Xeon, Intel Xeon 6975P-C, Intel Xeon Platinum 8488C).", "search of the defect's forms with the learned potential PET-MAD, 2 runs (263 atoms): 455 to 524 s each on 16 vCPUs (AMD EPYC).", "r²SCAN single point with a search for lower states in our DFT code, 4 runs (262 to 263 atoms): 114 to 239 s each on 32 vCPUs (AMD EPYC, Intel Xeon).", "r²SCAN rough single points on the proposed forms in our DFT code, 5 runs (263 atoms): 180 to 280 s each on 16 vCPUs (AMD EPYC, AMD EPYC 9755, Intel Xeon 6975P-C).", "relaxations with a learned potential, and not DFT, 6 runs (263 atoms): 6 to 13 s each on one shared H100.", "r²SCAN single point with a search for lower states in our DFT code (263 atoms): 21 s on one H100.", "HSE06 relaxation in our DFT code (262 atoms): 330 s on 32 vCPUs (AMD EPYC).", "HSE06 single point with a search for lower states in our DFT code (262 atoms): 55 s on one H200.", "HSE06 relaxation in our DFT code, 9 runs (263 to 525 atoms): 20 to 122 s each on one H100.", "HSE06 single point with a search for lower states in our DFT code, 4 runs (263 atoms): 55 to 79 s each on one H100.", "HISS single point with a search for lower states in our DFT code, 4 runs (262 to 263 atoms): 69 to 74 s each on one H100.", "TASK single point with a search for lower states in our DFT code, 3 runs (263 atoms): 16 to 22 s each on one H100.", "TASK single point with a search for lower states in our DFT code (262 atoms): 143 s on 32 vCPUs (AMD EPYC).", "r²SCAN relaxation in our DFT code (262 atoms): 13 s on one H100.", "HSE06 relaxation in our DFT code (524 atoms): 81 s on one H200."]}